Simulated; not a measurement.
{"subject": "Diffusion of one Au adatom on bare wurtzite ZnO(10-10)", "series": ["Adatoms on bare wurtzite ZnO(10-10), in which the adatom changes", "Au adatoms on bare faces of compounds and semiconductors, in which the substrate changes"], "substrate": "The cell has Zn₆₄O₆₄ and one adatom, in 12.90 × 10.39 Å at 90°, and is 24.8 Å high. The slab was cut from the bulk crystal, with 4 bilayers, of which the lowest 2 are held. Its back is bare. Its lattice constants are r²SCAN+rVV10's. The clean slab was relaxed in each semilocal method, also from one random shake, which found nothing lower by over 0.02 eV.", "method": {"r²SCAN+rVV10": "Plane-wave PAW in the DFT code, with a cutoff of 570 eV (the middle of a smooth one), 2 × 2 k-points shifted off Γ, Gaussian smearing of 0.01 eV extrapolated to zero, and a dipole correction. Spin is collinear, with a free moment. Each site and saddle is converged to 0.03 eV/Å on DFT's own forces, and each saddle's DFT curvature along its path is negative or nearly zero, unless a doubt says otherwise. Forces had an SCF tolerance of 1e-6 eV an atom, which is looser than the default. Each energy had the default, and the program's search for lower electronic states.", "rev-vdW-DF2": "Converged in the same way in the same cell, with a cutoff of 510 eV. Its points began at r²SCAN+rVV10's, and it had no search of its own for other sites or paths.", "PBEsol": "Converged in the same way in the same cell, with a cutoff of 510 eV. Its points began at r²SCAN+rVV10's, and it had no search of its own for other sites or paths.", "HSE06+D3(BJ)": "Single points on r²SCAN+rVV10's structures, at 510 eV, with the search for lower electronic states. D3 has its published weights, under which its coefficients can jump along a path, so the barriers are HSE06's without it. Only each route's highest saddle was repeated.", "search": "The learned potential PET-MAD-S v1.6.0, corrected to this case's 35 r²SCAN+rVV10 points, proposed the structures. From 18 unlike places it found 4 sites and traced 7 paths between sites. Exchange with the surface's atoms isn't covered. Every energy here is DFT's, but which sites a saddle joins, and the stability of each point in other directions, rest on that corrected potential. Further rounds let routes stop at minima beneath the surface that lie above the lowest site, but DFT converged no lower route, so the sites and routes are the earlier rounds'.", "left_out": "The energies have no zero-point or thermal part, and no spin–orbit coupling. The cell is neutral, and the surface has no defects but those named."}, "known_errors": ["Against 87 measured barriers on flat faces, mostly of metals, r²SCAN+rVV10's median error is 26% (0.08 eV), more often too high than too low, which misses our mark of 20%. Between cases that share an adatom or a substrate and differ by over 0.1 eV, it has the right order in 169 of 186 pairs, with a mean error of 47% of the mean difference. The measurements have errors too, and those of different laboratories sometimes differ severalfold. Only 9 of them aren't on metals (Ge(001), Si(001), TiO2(110), graphene), and there the median error is 31% (0.09 eV), or 26% in PBEsol.", "Against 26 measured adsorption energies of metal atoms, nearly all on metals, r²SCAN+rVV10's median error is 26% (0.53 eV; always guessing the measured median gives 15%), and it binds too strongly in 21. That misses our mark of 10%.", "A harder search from other starts, begun on another potential, was made for 19 random cases of this sort (4 slower ones, on the less symmetric faces above all, had not ended, and may do worse). It changed 1 of 18 barriers by over 0.03 eV (+0.12 eV), and 3 more had a value in only one of the searches. Rearranged structures are only met by chance, and it met one over 0.1 eV below the usual search's lowest in 4 of those cases. In one its lowest site was 0.1 eV (3%) lower.", "Thicker or wider slabs of this sort weren't tried with an adatom."], "meanings": "An adsorption energy is from the clean slab and the free atom, and is negative where the atom binds. A barrier for hopping is the highest saddle on the lowest route that was found from the adatom's lowest site to a copy of it, less that site's energy. A structure counts as rearranged, and not as a site, if an atom of the slab has left its place, or if the adatom lies over 2 Å below where it would touch the slab from above (by covalent radii).", "energies_eV": {"barrier for hopping, in the easiest direction": {"r²SCAN+rVV10": 0.272, "rev-vdW-DF2": 0.185, "PBEsol": 0.195, "HSE06": 0.377}, "barrier for hopping, in any other direction": {"r²SCAN+rVV10": 0.588, "rev-vdW-DF2": 0.513, "PBEsol": 0.564, "HSE06": 0.467}, "adsorption energy": {"r²SCAN+rVV10": -1.765, "rev-vdW-DF2": -1.474, "PBEsol": -1.531, "HSE06+D3(BJ)": -1.414}}, "agreement_between_methods": ["The barrier for hopping spans 0.192 eV among these 4 methods, or 75% of their mean size.", "The adsorption energy spans 0.351 eV among these 4 methods, or 23% of their mean size.", "They agree on the sign of each energy that more than one of them gives."], "rates_per_second": {"about": "At 25, 100, 250 and 400 °C, for crossing one copy of that saddle from the site that its barrier counts from, by transition-state theory with no tunnelling or recrossing. Every method takes r²SCAN+rVV10's prefactors, which treat the adatom alone, on a held slab, as a quantum harmonic oscillator. The prefactors haven't been checked against measurements, and an error of 0.1 eV in a barrier changes a rate 49-fold at 25 °C and 5.6-fold at 400 °C.", "hopping, in the easiest direction": {"prefactor": "1.5e12, 1.5e12, 1.4e12, 1.4e12 (from vibrations of 0.8, 2.6 and 2.9 THz at the site, and 1.6 and 2.6 THz across the saddle)", "r²SCAN+rVV10": "3.7e7, 3.1e8, 3.5e9, 1.3e10", "rev-vdW-DF2": "1.1e9, 4.6e9, 2.4e10, 6.0e10", "PBEsol": "7.4e8, 3.4e9, 1.9e10, 5.0e10", "HSE06": "6.2e5, 1.2e7, 3.4e8, 2.2e9", "fastest_over_slowest": "1.8e3, 3.9e2, 71, 27"}, "hopping, in any other direction": {"prefactor": "4.1e12, 4.1e12, 4.1e12, 4.0e12 (from vibrations of 0.8, 2.6 and 2.9 THz at the site, and 0.5 and 3.2 THz across the saddle)", "r²SCAN+rVV10": "4.7e2, 4.6e4, 8.8e6, 1.6e8", "rev-vdW-DF2": "8.7e3, 4.8e5, 4.6e7, 5.8e8", "PBEsol": "1.2e3, 9.8e4, 1.5e7, 2.4e8", "HSE06": "5.2e4, 2.0e6, 1.3e8, 1.3e9", "fastest_over_slowest": "1.1e2, 43, 15, 8.1"}}, "routes_in_r²SCAN+rVV10": {"barrier for hopping, in the easiest direction": "The route runs along [1-210]. On the corrected potential the route has 2 moves, of 1.7 and 1.7 Å, and advances by (-3.2, 0.0) Å.", "barrier for hopping, in any other direction": "The route runs across [1-210]. On the corrected potential the route has 2 moves, of 3.1 and 2.2 Å, and advances by (0.0, 5.2) Å."}, "sites_and_saddles_in_r²SCAN+rVV10": {"lowest site": {"nearest_neighbours_A": "1 O at 2.19, 1 Zn at 2.52", "height_over_the_clean_slab's_outermost_atom_A": 1.65, "most_displaced_atom_of_the_slab": "Zn, by 0.36 Å", "adatom's_Bader_charge_e": -0.04, "adatom's_Hirshfeld_moment_muB": 0.63, "cell's_moment_muB": 1.0, "highest_filled_and_lowest_empty_level_at_the_sampled_k_points_from_the_vacuum_eV": {"r²SCAN+rVV10": [-5.7, -4.55], "HSE06+D3(BJ)": [-5.81, -4.08]}, "atoms_around_the_adatom_A": "Au 0.00 0.00 0.00; O 0.00 -1.41 -1.67; Zn 0.00 1.91 -1.65; Zn -1.66 -0.73 -2.52; Zn 1.66 -0.73 -2.52; O -1.60 1.21 -2.63; O 1.60 1.21 -2.63; Zn 0.00 -3.27 -1.97; O -3.21 -1.39 -1.64; O 3.21 -1.39 -1.64; O 0.00 3.78 -1.66"}, "saddle of the hop in the easiest direction": {"energy_over_the_lowest_site_eV": 0.272, "nearest_neighbours_A": "1 Zn at 2.57, 1 O at 2.58, 1 Zn at 2.73, 1 O at 2.79, 1 Zn at 2.83", "height_over_the_clean_slab's_outermost_atom_A": 1.49, "most_displaced_atom_of_the_slab": "Zn, by 0.29 Å", "adatom's_Bader_charge_e": -0.06, "adatom's_Hirshfeld_moment_muB": 0.5, "cell's_moment_muB": 1.0, "highest_filled_and_lowest_empty_level_at_the_sampled_k_points_from_the_vacuum_eV": {"r²SCAN+rVV10": [-5.81, -5.19], "HSE06+D3(BJ)": [-6.06, -4.8]}, "adatom's_rough_share_of_the_motion_along_the_path": 0.89, "atoms_around_the_adatom_A": "Au 0.00 0.00 0.00; Zn -1.27 1.55 -1.61; O -1.28 -1.71 -1.45; Zn 0.31 -1.13 -2.47; O 0.26 0.83 -2.65; Zn 1.76 1.51 -1.61; O 1.86 -1.75 -1.50; O -2.92 0.84 -2.41; Zn -2.93 -1.11 -2.28; O -1.33 3.41 -1.52; O 1.86 3.37 -1.50; Zn -1.31 -3.55 -1.80"}, "saddle of the hop in another direction": {"energy_over_the_lowest_site_eV": 0.588, "nearest_neighbours_A": "1 O at 2.15, 1 Zn at 3.01, 1 Zn at 3.25, 1 Zn at 3.27", "height_over_the_clean_slab's_outermost_atom_A": 1.83, "most_displaced_atom_of_the_slab": "O, by 0.30 Å", "adatom's_Bader_charge_e": -0.1, "adatom's_Hirshfeld_moment_muB": 0.68, "cell's_moment_muB": 1.0, "highest_filled_and_lowest_empty_level_at_the_sampled_k_points_from_the_vacuum_eV": {"r²SCAN+rVV10": [-5.31, -4.51], "HSE06+D3(BJ)": [-5.27, -4.05]}, "adatom's_rough_share_of_the_motion_along_the_path": 0.85, "atoms_around_the_adatom_A": "Au 0.00 0.00 0.00; O -0.02 -0.30 -2.13; Zn -0.02 -2.19 -2.07; Zn 1.70 0.32 -2.75; Zn -1.74 0.32 -2.75; Zn -0.02 2.99 -2.06; O 3.22 -0.32 -1.83; O -3.25 -0.32 -1.83; O 1.61 2.27 -2.79; O -1.64 2.27 -2.79"}, "other site 1": {"energy_over_the_lowest_site_eV": 0.266, "nearest_neighbours_A": "1 Zn at 2.63, 1 Zn at 2.64, 1 Zn at 2.74", "height_over_the_clean_slab's_outermost_atom_A": 1.49, "most_displaced_atom_of_the_slab": "Zn, by 0.28 Å", "adatom's_Bader_charge_e": -0.07, "adatom's_Hirshfeld_moment_muB": 0.48, "cell's_moment_muB": 1.0, "highest_filled_and_lowest_empty_level_at_the_sampled_k_points_from_the_vacuum_eV": {"r²SCAN+rVV10": [-5.85, -5.31]}, "atoms_around_the_adatom_A": "Au 0.00 0.00 0.00; Zn 1.51 1.44 -1.60; Zn -1.52 1.44 -1.60; Zn 0.00 -1.23 -2.45; O 0.00 0.73 -2.65; O 1.57 -1.83 -1.47; O -1.57 -1.83 -1.47; O 1.60 3.30 -1.51; O -1.60 3.30 -1.51; O 3.18 0.74 -2.39; O -3.18 0.74 -2.39; Zn 3.21 -1.21 -2.28; Zn -3.22 -1.21 -2.28"}}, "clean_surface": {"band_edges_on_a_Γ_centred_2x2_mesh_from_the_vacuum_eV": {"r²SCAN+rVV10": [-5.91, -4.65], "HSE06+D3(BJ)": [-6.7, -4.17]}, "the_same_at_the_k_points_of_the_adatom's_runs,_which_can_miss_the_edges": {"r²SCAN+rVV10": [-6.07, -4.2], "HSE06+D3(BJ)": [-6.86, -3.74]}}, "free_atom": {"moment_muB": {"r²SCAN+rVV10": 1.0, "rev-vdW-DF2": 1.0, "PBEsol": 1.0, "HSE06+D3(BJ)": 1.0}}, "run_times": ["r²SCAN+rVV10 relaxation of a clean slab (128 atoms): 177 s on 16 vCPUs (AMD EPYC).", "search for sites and paths on the learned potential PET-MAD-S v1.6.0 (129 atoms): 113 s on 16 vCPUs (Intel Xeon).", "r²SCAN+rVV10 single points that steer the search in the DFT code, 8 runs (129 atoms): 14 to 17 s each on one H100.", "search for sites and paths on the learned potential PET-MAD-S v1.6.0, corrected to the DFT points so far, 6 runs (129 atoms): 200 to 504 s each on 16 vCPUs (AMD EPYC, Intel Xeon).", "r²SCAN+rVV10 points that settle a minimum, and its search for lower states, in the DFT code, 3 runs (129 atoms): 46 to 53 s each on one H100.", "r²SCAN+rVV10 points that settle a saddle, and its search for lower states, in the DFT code, 3 runs (129 atoms): 51 to 69 s each on one H100.", "r²SCAN+rVV10 single point of a clean slab, with the search for lower states, in the DFT code (128 atoms): 124 s on 16 vCPUs (AMD EPYC).", "r²SCAN+rVV10 states of a free atom in the DFT code (1 atoms): 41 s on 8 vCPUs (AMD EPYC).", "r²SCAN+rVV10 single point of a clean slab, for its band edges, in the DFT code (128 atoms): 7 s on one H200.", "r²SCAN+rVV10 single points for the adatom's vibrations in the DFT code, 3 runs (129 atoms): 33 to 35 s each on one H100.", "rev-vdW-DF2 relaxation of a clean slab, 2 runs (128 atoms): 33 to 136 s each on 16 vCPUs (AMD EPYC).", "rev-vdW-DF2 single point of a clean slab, with the search for lower states, in the DFT code (128 atoms): 88 s on 16 vCPUs (AMD EPYC).", "rev-vdW-DF2 states of a free atom in the DFT code (1 atoms): 26 s on 8 vCPUs (AMD EPYC).", "rev-vdW-DF2 points that settle a minimum, and its search for lower states, in the DFT code, 2 runs (129 atoms): 34 to 41 s each on one H100.", "rev-vdW-DF2 points that settle a saddle, and its search for lower states, in the DFT code, 2 runs (129 atoms): 45 to 58 s each on one H100.", "PBEsol relaxation of a clean slab, 2 runs (128 atoms): 18 to 107 s each on 16 vCPUs (AMD EPYC).", "PBEsol single point of a clean slab, with the search for lower states, in the DFT code (128 atoms): 101 s on 16 vCPUs (AMD EPYC).", "PBEsol states of a free atom in the DFT code (1 atoms): 11 s on 8 vCPUs (AMD EPYC).", "PBEsol points that settle a minimum, and its search for lower states, in the DFT code, 2 runs (129 atoms): 40 to 47 s each on one H100.", "PBEsol points that settle a saddle, and its search for lower states, in the DFT code, 2 runs (129 atoms): 47 to 74 s each on one H100.", "HSE06+D3(BJ) single point of a clean slab, with the search for lower states, in the DFT code (128 atoms): 51 s on one H200.", "HSE06+D3(BJ) states of a free atom in the DFT code (1 atoms): 36 s on 8 vCPUs (AMD EPYC).", "HSE06+D3(BJ) single point of a clean slab, for its band edges, in the DFT code (128 atoms): 11 s on one H200.", "HSE06+D3(BJ) single points, with the search for lower states, in the DFT code (129 atoms): 175 s on one H100."]}